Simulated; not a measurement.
{"formula": "PdVS2", "space_group": "R-3m", "property": "relaxed structure and formation energy", "method": {"name": "r²SCAN", "program": "dft", "known_error": "On magnetic metals in our tests, it missed measured formation enthalpies by 0.08 eV per atom and volumes by 2% on average. Its competing phases and elements may have used any of our builds. Put on one zero, their energies agreed within 0.13 meV per atom in nine of ten, but about one magnetic run in fifty ended in another state."}, "notes": ["A learned potential took the relaxation's first steps, and DFT finished it. No distortion of lower symmetry was looked for, except any that an order of spins or orbitals brings, so the crystal may be unstable against one.", "The hull is built from a list of measured and predicted phases of these elements, in the same method. Most of those were relaxed by a learned potential and then loosely by DFT, which in a few left the potential's cell as it was.", "In our tests the cohesive energies of 22 transition metals missed by 0.4 eV per atom on average, and a compound carries its elements' errors in proportion.", "The states at the Fermi level are averaged over about 0.1 eV.", "The formation energy is relative to fcc Pd (ferromagnetic in r²SCAN, unlike the real metal; the moments lower that metal by about 10 meV per Pd atom), bcc V and orthorhombic S₈.", "A non-collinear magnetic order, of which none was calculated, may be lower.", "Without a U, r²SCAN can turn an insulating sulfide or selenide with moments into a metal, as r²SCAN did GaV₄S₈ in our tests, though most such metals had no gap in HSE06 either.", "r²SCAN can give a metal moments that are too large, or that the real one lacks, and can choose the wrong order."], "caution": "Some of these results are doubtful; see the notes after them.", "structure": {"cell": {"a": 3.187, "c": 22.424}, "sites": [["Pd", "3a", 0, 0, 0], ["V", "3b", 0, 0, 0.5], ["S", "6c", 0, 0, 0.1019]], "relaxed_in": "r²SCAN", "before_relaxation": {"source": "a calculated one from the Alexandria database", "space_group": "R-3m", "cell": {"a": 3.115, "c": 22.784}, "sites": [["Pd", "3a", 0, 0, 0], ["V", "3b", 0, 0, 0.5], ["S", "6c", 0, 0, 0.1012]]}}, "values": {"formation_energy_eV_per_atom": -0.786, "energy_above_hull_meV_per_atom": 137, "cohesive_energy_eV_per_atom": 4.46, "band_gap_eV": 0.0, "states_at_fermi_level_per_eV_per_atom": 0.39, "unenhanced_sommerfeld_coefficient_mJ_per_K2_per_mol_of_atoms": 0.91, "density_g_per_cm3": 5.59, "volume_Å3_per_atom": 16.44, "magnetic_order": "antiferromagnetic", "kind_of_order_is_decided_in_this_method": true, "net_moment_μB_per_formula_unit": 0.0, "dimensions_of_bonding": 3, "is_polar": false, "nearest_neighbours_Å": {"Pd–S": 2.28, "V–S": 2.34}, "neighbours": {"Pd": "2 S at 2.28 Å (180° apart)", "V": "6 S at 2.34 Å and 6 V at 3.19 Å [VS₆ octahedron, angles 86 to 94°]", "S": "1 Pd at 2.28 Å and 3 V at 2.34 Å"}, "shortest_distances_of_other_pairs_Å": {"Pd–Pd": 3.19}, "lowest_mixture_of_other_formulas": [{"formula": "V3S4", "space_group": "C2/m", "share_of_atoms": 0.583, "formation_energy_eV_per_atom": -1.304, "structure_is_from": "the Materials Project"}, {"formula": "Pd16S7", "space_group": "I-43m", "share_of_atoms": 0.213, "formation_energy_eV_per_atom": -0.315, "structure_is_from": "the Materials Project"}, {"formula": "PdS", "space_group": "P4_2/m", "share_of_atoms": 0.204, "formation_energy_eV_per_atom": -0.467, "structure_is_from": "the Materials Project"}], "energy_above_that_mixture_meV_per_atom": 137}, "notes_on_the_results": {"notes": ["Through its 6 S, V shares edges with 6 V. That count leaves out Pd.", "Another structure of this formula, one from OQMD in space group P6_3/mmc, lies 45 meV per atom below the crystal. That structure has a formation energy of −0.831 eV per atom and 15.9 Å³ per atom, and is listed with 8 atoms in its primitive cell. On its own mesh of k-points, that structure's gap is zero in r²SCAN.", "In its magnetic order, a distortion strains the crystal by up to 0.4%, which is averaged out in the structure that is given."]}, "run_times": {"relaxation_and_ground_state": ["The learned potential PET-OMat, first guess at the structure, which DFT may not use (4 atoms): 8 s on 4 vCPUs (AMD EPYC).", "r²SCAN single point, 9 runs: from 7 s (4 atoms, 144 k-points, spin-polarised) to 22 s (8 atoms, 392 k-points, spin-polarised, light settings) on 4 vCPUs (Intel Xeon), summing to 2.1 min.", "r²SCAN single point, 6 runs (spin-polarised): from 9 s (8 atoms, 392 k-points, light settings) to 42 s (8 atoms, 1,944 k-points) on 16 vCPUs (Intel Xeon), summing to 1.9 min.", "r²SCAN relaxation (4 atoms, 722 k-points, 6 steps): 13 s on 4 vCPUs (Intel Xeon).", "r²SCAN relaxation, 4 runs: from 8 s (4 atoms, 722 k-points, spin-polarised, 5 steps) to 24 s (8 atoms, 288 k-points, spin-polarised, 7 steps) on 16 vCPUs (Intel Xeon), summing to 59 s.", "r²SCAN single point with band energies (8 atoms, 1,944 k-points, bands at 462 k-points, spin-polarised): 70 s on 16 vCPUs (Intel Xeon).", "Together these used 74 vCPU-minutes."]}}